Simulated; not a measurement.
{"formula": "Sr3Sb2", "space_group": "P-3m1", "property": "relaxed structure and formation energy", "method": {"name": "r²SCAN+rVV10", "program": "dft"}, "notes": ["A learned potential took the relaxation's first steps, and DFT finished it. No distortion of lower symmetry was looked for, except any that an order of spins or orbitals brings, so the crystal may be unstable against one.", "The values with spin–orbit coupling rest on a further run, with no atom moved. All the others leave it out.", "The hull is built from a list of measured and predicted phases of these elements, in the same method. Most of those were relaxed by a learned potential and then loosely by DFT, which in a few left the potential's cell as it was.", "A label such as Sr1 counts that element's sites, in the structure's order.", "The formation energy is relative to fcc Sr (ferromagnetic in r²SCAN+rVV10, unlike the real metal; the moments lower that metal by about 8 meV per Sr atom) and rhombohedral Sb.", "Without spin–orbit coupling, a narrow gap in r²SCAN+rVV10 of a compound of Sb, Te, Hg or Tl can be too wide as well as too narrow."], "values": {"formation_energy_eV_per_atom": -1.231, "energy_above_hull_meV_per_atom": 26, "cohesive_energy_eV_per_atom": 3.52, "band_gap_eV": 0.73, "gap_is_direct": false, "least_direct_gap_eV": 1.22, "density_g_per_cm3": 4.41, "volume_Å3_per_atom": 38.14, "magnetic_order": "none", "formation_energy_with_spin_orbit_eV_per_atom": -1.231, "band_gap_with_spin_orbit_eV": 0.7, "least_direct_gap_with_spin_orbit_eV": 1.2, "dimensions_of_bonding": 3, "is_polar": false, "nearest_neighbours_Å": {"Sr–Sb": 3.29}, "neighbours": {"Sr1": "6 Sb at 3.55 Å and 6 Sr at 3.91 Å", "Sr2": "5 Sb (3 at 3.29, 1 at 3.37 and 1 at 3.76 Å) and 6 Sr (3 at 3.91 and 3 at 4.17 Å)", "Sb": "8 Sr at 3.29 to 3.76 Å [cube]"}, "lowest_mixture_of_other_formulas": [{"formula": "Sr5Sb3", "space_group": "P6_3/mcm", "share_of_atoms": 0.533, "formation_energy_eV_per_atom": -1.224, "structure_is_from": "the Materials Project"}, {"formula": "Sr4Sb3", "space_group": "Pbam", "share_of_atoms": 0.467, "formation_energy_eV_per_atom": -1.261, "structure_is_from": "OQMD"}], "energy_above_that_mixture_meV_per_atom": 10}, "structure": {"cell": {"a": 5.556, "c": 7.134}, "sites": [["Sr", "1a", 0, 0, 0], ["Sr", "2d", "1/3", "2/3", 0.3134], ["Sb", "2d", "1/3", "2/3", 0.7862]], "relaxed_in": "r²SCAN+rVV10", "before_relaxation": {"source": "a calculated one from the Alexandria database", "space_group": "P-3m1", "cell": {"a": 5.588, "c": 7.231}, "sites": [["Sr", "1a", 0, 0, 0], ["Sr", "2d", "1/3", "2/3", 0.3157], ["Sb", "2d", "1/3", "2/3", 0.7869]]}}, "notes_on_the_results": {"notes": ["The crystal lies 26 meV per atom above another structure of this formula, one built by analogy with a form of Ca₂CdSb₂, in space group Pnma. That structure has a formation energy of −1.257 eV per atom and 37.4 Å³ per atom, and is listed with 20 atoms in its primitive cell. On its own mesh of k-points, that structure's gap is 1.1 eV in r²SCAN+rVV10.", "The relaxed crystal is itself among the listed phases, one built by analogy with a form of Mg₃Sb₂.", "No moments survive from a start with parallel spins.", "The band gap is indirect, from Γ to K. The least direct gap lies at Γ."], "on_the_method": {"known_error": "On compounds with a large volume per atom in our tests, it missed measured formation enthalpies by 0.06 eV per atom and volumes by 1.7% on average. Its competing phases and elements may have used any of our builds. Put on one zero, their energies agreed within 0.13 meV per atom in nine of ten, but about one magnetic run in fifty ended in another state."}}, "run_times": {"relaxation_and_ground_state": ["The learned potential PET-MAD, first guess at the structure, which DFT may not use (5 atoms): 11 s on 4 vCPUs (AMD EPYC).", "r²SCAN+rVV10 single point, 2 runs (5 atoms): 7 s (100 k-points) and 9 s (4×4×4 k-mesh, spin-polarised) on 4 vCPUs (AMD EPYC).", "r²SCAN+rVV10 relaxation, 2 runs (5 atoms): 9 s (108 k-points, 3 steps) and 10 s (4×4×4 k-mesh, 6 steps) on 4 vCPUs (AMD EPYC).", "r²SCAN+rVV10 relaxation (5 atoms, 288 k-points, 2 steps): 6 s on 16 vCPUs (AMD EPYC).", "r²SCAN+rVV10 single point with band energies, 2 runs (5 atoms, 144 k-points): 9 s (bands at 16 k-points) and 11 s (bands at 105 k-points) on 4 vCPUs (AMD EPYC).", "r²SCAN+rVV10+SOC single point with band energies (5 atoms, 100 k-points, bands at 9 k-points): 6 s on 16 vCPUs (AMD EPYC).", "Together these used 7.6 vCPU-minutes."]}}